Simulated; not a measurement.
{"formula": "SbBO4", "space_group": "I4_1/amd", "property": "lattice thermal conductivity", "of": {"temperature_K": 600}, "method": {"name": "the phonons' Boltzmann equation with three-phonon, four-phonon and isotope scattering, and wave-like tunnelling between branches, on forces from r²SCAN", "program": "The DFT code, phono3py 4.13 and FourPhonon 1.3, with our own scripts for the force constants", "known_error": "In our test of r²SCAN near 300 K on 44 crystals that are bonded in three dimensions, it lay typically 13% above single crystals' measured values and 50% above polycrystals', and one in ten was off by a factor of 2."}, "notes": ["The conductivity is a mean over directions, for the perfect lattice as it is at 0 K, whether or not that survives to this temperature.", "The force constants were fitted to the forces in 76 randomly displaced supercells, with Born charges found by perturbation theory with r²SCAN.", "The strongest bonds set the cubic forces' share, which says little of a loosely held atom.", "The carriers' medians are weighted by the heat that each mode carries, and that of the free path needn't be the product of the other two. These medians follow whichever modes still carry the heat, so more scattering can raise them.", "Branches are counted from the lowest at each wavevector.", "The phonons' mesh has 686 wavevectors, and a listed mode's share of the heat is that of all its equivalent wavevectors together. The modes nearest Γ also stand for the longer waves that the mesh misses, so their shares, and those of the lowest frequencies, depend on the mesh.", "Tunnelling between branches is in the conductivity, and is left out of the shares of the heat and of the medians.", "The crystal is taken as perfectly ordered, and any mixing of its elements on one kind of site, as in a solid solution, would usually lower the conductivity, and greatly if their masses differ widely.", "Wavevectors q are in the reciprocal axes of the conventional cell.", "The values leave out spin–orbit coupling.", "The remaining notes are on the crystal's structure and ground state.", "The gap in r²SCAN is typically 20 to 30% too narrow, by our tests."], "values": {"conductivity_W_per_m_K": 11, "conductivity_by_axis_W_per_m_K": {"a": 9.9, "b": 9.9, "c": 12}, "isotopically_pure_conductivity_W_per_m_K": 11, "conductivity_in_100_nm_grains_W_per_m_K": 7.8, "conductivity_by_axis_within_one_100_nm_grain_W_per_m_K": {"a": 7.1, "b": 7.1, "c": 9.2}, "frequency_below_which_heat_is_carried_in_100_nm_grains_cm-1": {"50%": 128, "90%": 401}, "percent_of_heat_by_the_lowest_three_branches_in_100_nm_grains": 65, "lattice_thermal_diffusivity_mm2_per_s": 2.7, "isochoric_heat_capacity_MJ_per_m3_K": 3.94, "heat_carriers": {"median_free_path_nm": 26, "median_speed_km_per_s": 4.3, "median_lifetime_ps": 6.3, "percent_of_heat_capacity_that_carries_half_the_heat": 0.96}, "frequency_below_which_heat_is_carried_cm-1": {"50%": 103, "90%": 337}, "percent_of_heat_by_frequency_cm-1": {"0 to 100": 43, "100 to 200": 34, "200 to 300": 10, "300 to 400": 5, "400 to 500": 2, "500 to 600": 1, "over 600": 4}, "percent_of_heat_by_branch": {"1": 33, "2": 19, "3": 23, "4": 4, "5": 2, "6": 2, "7 to 36": 18}, "modes_that_carry_the_most_heat": [{"branch": 1, "at": "q = (1/7, 0, 0)", "equivalent_wavevectors": 4, "frequency_cm-1": 25, "speed_km_per_s": 3.2, "lifetime_ps": 160, "percent_of_heat": 6.3}, {"branch": 3, "at": "q = (1/7, 0, 1/7)", "equivalent_wavevectors": 8, "frequency_cm-1": 103, "speed_km_per_s": 8.6, "lifetime_ps": 9.3, "percent_of_heat": 4.9}, {"branch": 3, "at": "q = (0, 0, 1/7)", "equivalent_wavevectors": 2, "frequency_cm-1": 86, "speed_km_per_s": 9.6, "lifetime_ps": 17, "percent_of_heat": 3.5}, {"branch": 3, "at": "q = (1/7, 1/7, 1/7)", "equivalent_wavevectors": 8, "frequency_cm-1": 114, "speed_km_per_s": 8.0, "lifetime_ps": 7.5, "percent_of_heat": 3.0}, {"branch": 3, "at": "q = (1/7, 0, 0)", "equivalent_wavevectors": 4, "frequency_cm-1": 66, "speed_km_per_s": 8.5, "lifetime_ps": 10, "percent_of_heat": 2.9}, {"branch": 1, "at": "q = (1/7, 0, 1/7)", "equivalent_wavevectors": 8, "frequency_cm-1": 48, "speed_km_per_s": 4.3, "lifetime_ps": 19, "percent_of_heat": 2.6}, {"branch": 3, "at": "q = (1/7, 1/7, 0)", "equivalent_wavevectors": 4, "frequency_cm-1": 76, "speed_km_per_s": 6.9, "lifetime_ps": 14, "percent_of_heat": 2.3}, {"branch": 2, "at": "q = (1/7, 0, 0)", "equivalent_wavevectors": 4, "frequency_cm-1": 37, "speed_km_per_s": 4.8, "lifetime_ps": 24, "percent_of_heat": 2.2}], "heat_capacity_weighted_anharmonic_linewidth_percent_of_frequency": 2.3, "cubic_forces_at_classical_thermal_displacements_percent_of_harmonic": 15, "four_phonon_percent_of_heat_carrying_phonons_scattering": 6, "tunnelling_percent_of_conductivity": 7}, "structure": {"origin_choice": 2, "cell": {"a": 6.235, "c": 5.546}, "sites": [["Sb", "4a", 0, 0.75, 0.125], ["B", "4b", 0, 0.25, 0.375], ["O", "16h", 0, 0.0735, 0.1973]], "relaxed_in": "r²SCAN", "starting_structure": "a calculated one from the Open Quantum Materials Database"}, "ground_state": {"method": "r²SCAN", "program": "dft", "energy_above_hull_meV_per_atom": 91, "magnetic_order": "none"}, "notes_on_the_results": {"notes": ["The conductivity would be 6% higher without four-phonon scattering, and 1% higher in the relaxation-time approximation.", "Our own correction for the longest sound waves, which phono3py's mesh samples poorly, gives 13% of the conductivity.", "The grains' walls are taken to scatter every phonon. The conductivity in grains includes 0.75 W/(m K) of tunnelling, which was calculated again with the walls' scattering added to the modes' widths. The values by axis within one grain include tunnelling.", "Tunnelling isn't calculated again for the mean values without four-phonon scattering and with one isotope of each element, but is held at 0.75 W/(m K).", "By the fitted force constants, the lowest optical mode at Γ is 153 cm⁻¹, moving the atoms mostly perpendicular to c, with 100% of its kinetic energy on O; and the lowest mode of the waves that double the cell, at the zone-boundary point q = (0, 0, 1), is 115 cm⁻¹, moving the atoms mostly perpendicular to c, with 81% of its kinetic energy on Sb and 17% on O. A mode can be low because its atoms are heavy, so these shares needn't show which atom is held most loosely.", "A separate calculation of its harmonic spectrum, by frozen waves, found no imaginary mode at its own wavevectors."]}, "run_times": {"this_property": ["Drawing of randomly displaced supercells: 2 s on 4 vCPUs (AMD EPYC).", "r²SCAN single point, 64 runs: from 7 s (36 atoms, 9 k-points) to 32 s (60 atoms, 2×2×2 k-mesh) on 4 vCPUs (Intel Xeon), summing to 20 min.", "r²SCAN single point, 16 runs (60 atoms): from 7 s (9 k-points) to 18 s (12 k-points) on 16 vCPUs (Intel Xeon), summing to 2.8 min.", "r²SCAN DFPT permittivity and Born charges with their ground state (12 atoms, 5×5×5 k-mesh, further k-points of its own for the field's response): 17 s on 16 vCPUs (Intel Xeon).", "phono3py and FourPhonon, phonon Boltzmann transport with three-phonon scattering and randomly sampled four-phonon processes, after a fit of force constants to given forces (12 atoms, 686 three-phonon q-points): 2.6 min on 16 vCPUs (AMD EPYC).", "Together these used 2.9 vCPU-hours."]}}